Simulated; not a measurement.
{"formula": "DyCuCd", "space_group": "P-62m", "property": "plasma frequency and Fermi velocity", "method": {"name": "r²SCAN", "program": "Our DFT code and BoltzTraP2 26.3.1", "known_error": "In our tests on 28 metals, its plasma frequencies missed the measured ones by 13% in the median and were mostly too high, most of all in the magnets Fe and FeSn, at 1.7 and 2.6 times the measured."}, "notes": ["BoltzTraP2 interpolated the bands from 612 irreducible k-points. The sums over the Fermi surface are at 300 K, without spin–orbit coupling. The plasma frequency is Drude's, unscreened. All electrons are taken to have one mean free path λ, which isn't calculated. Correlations that make electrons heavier are left out.", "The remaining notes are on the crystal's structure and ground state.", "Dy is calculated as trivalent, with its 4f electrons held in the core, so their moment and levels are left out. Its PAW file is pslibrary's, regenerated with an added f projector that was set by agreement with VASP."], "values": {"plasma_frequency_eV": 4.28, "rms_fermi_velocity_1e5_m_per_s": 5.11, "resistivity_times_mean_free_path_1e-16_ohm_m2": 14.8, "lowest_plasma_frequency_eV": 3.69, "highest_plasma_frequency_eV": 5.26, "resistivity_times_mean_free_path_along_best_axis_1e-16_ohm_m2": 8.98, "resistivity_times_mean_free_path_along_worst_axis_1e-16_ohm_m2": 22.0}, "structure": {"cell": {"a": 7.391, "c": 3.89}, "sites": [["Dy", "3f", 0.412, 0, 0], ["Cu", "1a", 0, 0, 0], ["Cu", "2d", "1/3", "2/3", 0.5], ["Cd", "3g", 0.75, 0, 0.5]], "relaxed_in": "r²SCAN", "starting_structure": "a calculated one from the Materials Project"}, "ground_state": {"method": "r²SCAN", "program": "our DFT code", "energy_above_hull_meV_per_atom": 3, "magnetic_order_without_4f_moments": "none"}, "notes_on_the_results": {"notes": ["The plasma frequency is 3.69 eV in the ab plane and 5.26 along c, with a root mean square of 4.28. On their own k-mesh, these sums have 0.55 states per eV and atom at the Fermi level.", "The resistivity times λ is 22.0 × 10⁻¹⁶ Ω m² in the ab plane and 8.98 along c, with a harmonic mean of 14.8.", "The remaining notes are on the crystal's structure and ground state.", "In r²SCAN the crystal came out without moments, but a metal with much Dy can have a lower state with weak 5d moments, as the element has. Its formation energy, and any height above the hull, would then be slightly too high."]}, "run_times": {"this_property": ["Our DFT code, r²SCAN single point with band energies, 2 runs (9 atoms, 270 k-points): 30 s (bands at 56 k-points) and 39 s (bands at 108 k-points) on 4 vCPUs (AMD EPYC).", "Our DFT code, r²SCAN single point with band energies, 5 runs (9 atoms, 270 k-points): from 25 s (bands at 320 k-points) to 31 s (bands at 612 k-points) on 16 vCPUs (AMD EPYC), summing to 2.3 min.", "BoltzTraP2, band interpolation and Boltzmann transport, 4 runs (9 atoms, 6 bands): from 5 s (56 irreducible k-points) to 10 s (612 irreducible k-points) on 4 vCPUs, summing to 26 s.", "Together these used 44 vCPU-minutes."]}}